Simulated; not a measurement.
{"formula": "Cs3ReO5", "space_group": "Cmcm", "property": "band gap", "method": {"name": "HSE06, without phonons or spin–orbit coupling, but for the values that name the coupling", "program": "dft"}, "notes": ["The change that spin–orbit coupling makes to the gap is from HSE06 made self-consistent with it.", "Coordinates of k are in the reciprocal axes of the conventional cell."], "values": {"band_gap_eV": 4.12, "gap_type": "direct", "valence_top_at": "Γ", "conduction_bottom_at": "Γ", "least_direct_gap_eV": 4.12, "band_gap_with_spin_orbit_eV": 4.07, "least_direct_gap_with_spin_orbit_eV": 4.07}, "structure": {"cell": {"a": 9.739, "b": 8.764, "c": 9.137}, "sites": [["Cs", "4c", 0, 0.1986, 0.25], ["Cs", "8e", 0.2684, 0, 0], ["Re", "4c", 0, 0.7442, 0.25], ["O", "4c", 0, 0.5395, 0.25], ["O", "8f", 0, 0.1587, 0.5772], ["O", "8g", 0.1901, 0.7498, 0.25]], "relaxed_in": "r²SCAN", "starting_structure": "a calculated one from the Materials Cloud three-dimensional crystals database, as copied in the data set Massive Atomic Diversity"}, "ground_state": {"method": "r²SCAN", "program": "dft", "energy_above_hull_meV_per_atom": 0, "band_gap_eV": 3.08, "band_gap_with_spin_orbit_eV": 3.03, "magnetic_order": "none"}, "notes_on_the_results": {"notes": ["The valence bands are as high at a point near k = (0, 0.33, 0), to within 0.01 eV."], "on_the_method": {"known_error": "In our tests on 35 oxides of early transition metals to which it gave over 4 eV, HSE06's gap was always wider than the measured one, mostly an edge of absorption, by 1.0 eV on average."}}, "run_times": {"this_property": ["HSE06 single point with band energies, 2 runs (18 atoms, 16 k-points): 20 s (bands at 1 k-point) and 25 s (bands at 4 k-points) on 16 vCPUs (AMD EPYC).", "HSE06+SOC single point with band energies (18 atoms, 16 k-points, bands at 1 k-point): 98 s on 32 vCPUs (AMD EPYC).", "Together these used 64 vCPU-minutes."]}}